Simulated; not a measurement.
{"formula": "CuAlO2", "space_group": "P6_3/mmc", "property": "Seebeck coefficient against doping and temperature", "of": {"carriers": "holes"}, "method": {"name": "Boltzmann equation at a constant relaxation time, on HSE06's bands with spin–orbit coupling, as our own script fitted them to its levels and r²SCAN's", "program": "The DFT code and BoltzTraP2 26.3.1", "known_error": "In our only tests with gaps over 1 eV in r²SCAN, on three oxides and TiCoSb, whose gaps reach 2.2 eV, it fell short of all 14 measured coefficients, typically by a third. Our checks add no k-points between the lines that a note describes, so a value can occasionally be off by several times what they show, above all where many bands cross near an edge, as in a supercell."}, "notes": ["Each mass is that of one parabolic band with as many holes and the same conductivity or Seebeck coefficient.", "The values without an axis are for grains of all orientations side by side.", "While one sign of carrier conducts, the coefficient depends on how the relaxation time changes with energy, and not on its length. The second set of values has scattering in proportion to the density of states, which in doped crystals missed measurements by more, nearly always falling short, and sometimes had the wrong sign.", "Doping only moves the Fermi level in the static crystal's bands, which is crude at 10²¹ per cm³. Phonon drag and polarons are left out, and whether the crystal can be so doped or so heated isn't calculated.", "The remaining notes are on the crystal's structure and ground state.", "r²SCAN puts Cu's and Ag's filled d levels too high, so such a compound's gap is typically 0.8 to 1.5 eV too narrow, and can close."], "caution": "Some of these results are doubtful; see the notes after them.", "structure": {"cell": {"a": 2.845, "c": 11.295}, "sites": [["Cu", "2c", "1/3", "2/3", 0.25], ["Al", "2a", 0, 0, 0], ["O", "4f", "1/3", "2/3", 0.0853]], "relaxed_in": "r²SCAN", "starting_structure": "a measured one from the Crystallography Open Database"}, "values": {"net_doping_per_cm3": [1e+18, 1e+19, 1e+20, 1e+21], "seebeck_coefficient_microvolt_per_K": {"300 K": [834, 635, 437, 239], "600 K": [885, 686, 488, 287], "900 K": [902, 704, 505, 304]}, "seebeck_coefficient_with_scattering_by_density_of_states_microvolt_per_K": {"300 K": [835, 637, 438, 242], "600 K": [913, 714, 516, 317], "900 K": [940, 742, 543, 343]}, "seebeck_coefficient_by_axis_microvolt_per_K": {"a": {"300 K": [838, 640, 442, 244], "600 K": [890, 692, 493, 292], "900 K": [906, 708, 509, 308]}, "c": {"300 K": [809, 611, 412, 214], "600 K": [851, 653, 454, 253], "900 K": [867, 669, 470, null]}}, "conductivity_over_relaxation_time_1e18_per_ohm_m_s": {"300 K": [0.008, 0.08, 0.81, 8.6], "600 K": [0.01, 0.1, 1.0, 11], "900 K": [0.012, 0.12, 1.2, 12]}, "conductivity_over_relaxation_time_by_axis_1e18_per_ohm_m_s": {"a": {"300 K": [0.01, 0.1, 1.0, 11], "600 K": [0.014, 0.14, 1.4, 14], "900 K": [0.016, 0.16, 1.6, 16]}, "c": {"300 K": [0.004, 0.04, 0.4, 4.1], "600 K": [0.0041, 0.041, 0.41, 4.1], "900 K": [0.0039, 0.039, 0.39, null]}}, "fermi_level_below_the_valence_band_top_eV": {"300 K": [-0.19, -0.13, -0.07, 0.0], "600 K": [-0.41, -0.29, -0.17, -0.05], "900 K": [-0.65, -0.47, -0.29, -0.1]}, "conductivity_mass_in_electron_masses": {"300 K": [3.5, 3.5, 3.5, 3.3], "600 K": [2.7, 2.7, 2.7, 2.6], "900 K": [2.4, 2.4, 2.4, 2.4]}, "seebeck_mass_in_electron_masses": {"300 K": [14, 14, 14, 13], "600 K": [10, 10, 10, 9.9], "900 K": [7.9, 7.9, 7.9, 7.6]}, "highest_power_factor_over_relaxation_time_1e10_W_per_m_K2_s": {"300 K": 49, "600 K": 89, "900 K": 110}, "doping_at_that_power_factor_per_cm3": {"300 K": 1e+21, "600 K": 1e+21, "900 K": 1e+21}, "seebeck_coefficient_at_that_power_factor_microvolt_per_K": {"300 K": 239, "600 K": 287, "900 K": 304}, "gap_of_these_bands_eV": 3.49}, "ground_state": {"method": "r²SCAN", "program": "dft", "energy_above_hull_meV_per_atom": 0, "magnetic_order": "none"}, "notes_on_the_results": {"notes": ["The bands are r²SCAN's, corrected by a fit to HSE06's own levels at 49 k-points. Near the edges the fit misses a point that is left out of it by about 2 meV, on average.", "The bands have a gap of 3.49 eV, against a gap of 2.26 eV in r²SCAN with spin–orbit coupling.", "Within 0.3 eV of their top, the valence bands have maxima at H (2 valleys, shared by 2 bands). Valleys with a barrier of under 15 meV between them count as one. Where two bands cross, the interpolation can make the crossing look like a valley.", "The sums count the calculated bands' states within 1.2 eV of the band edges, with BoltzTraP2's limit on the Fermi function's argument (fd._FD_XMAX) set to 60. For the second set, our script finds the mean squared velocity at each energy in bins of 0.005 meV, on up to eight randomly shifted k-meshes.", "BoltzTraP2 interpolated the bands from 420 k-points that symmetry leaves distinct, and misses further points near the edges by about 1 meV. The crystal's lattice planes lie up to 11.3 Å apart, so each k-point near a band edge was put on a line of 16 across the zone, at right angles to those planes. As a check, the sums were repeated with lines of half as many, and with a Fourier series that is smoother from one line to the next, each time with other random shifts. That changes the given tables of Seebeck coefficients and conductivities by 5% or less, with a coefficient's size taken as at least 86 μV/K and at most 500. Any that it changes by over 5%, or doesn't give, is null, as is an axis's coefficient wherever its conductivity is. So is any mass or power factor that rests on one, or itself changes by over 10%, or whose best doping isn't settled.", "The highest power factor is sought among the dopings of 10¹⁷ to 10²¹ per cm³ that give the coefficient the carriers' own sign, and leave the Fermi level within 0.5 eV of the gap. At 300, 600 and 900 K it is still rising at one of those limits."]}, "run_times": {"this_property": ["r²SCAN+SOC single point with band energies, 4 runs (8 atoms, 128 k-points): from 7 s (bands at 63 k-points) to 13 s (bands at 116 k-points) on 16 vCPUs, summing to 42 s.", "r²SCAN+SOC single point with band energies, 3 runs (8 atoms, 128 k-points): from 10 s (bands at 14 k-points) to 11 s (bands at 16 k-points) on 4 vCPUs (AMD EPYC), summing to 32 s.", "Gaussian-process model of a hybrid's correction to the bands, 3 runs: 2 s each on 4 vCPUs (AMD EPYC), summing to 6 s.", "HSE06+SOC single point with band energies, 2 runs (8 atoms, 98 k-points, light settings): 36 s (bands at 15 k-points) and 52 s (bands at 18 k-points) on 16 vCPUs (AMD EPYC).", "BoltzTraP2, band interpolation and Boltzmann transport, 3 runs (8 atoms, 4 bands): from 14 s (236 irreducible k-points) to 22 s (420 irreducible k-points) on 4 vCPUs (AMD EPYC), summing to 54 s.", "BoltzTraP2, band interpolation and search for valleys (8 atoms, 4 bands, 194 irreducible k-points): 4 s on 4 vCPUs (AMD EPYC).", "Together these used 41 vCPU-minutes."]}}